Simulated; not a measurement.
{"series": "adsorption of a growth species, as the top layers change (reaction: P₂(g) → P₂*; crystal: Si; face: (001)-2×1; cover: none)", "what_changes": "the top layers", "about": "These values are gathered from the members' own records, and the series may have further members that aren't given here. A pair of members is compared in the methods that have both. The methods disagree on it if two put it in opposite orders, each by more than any stated margin, and it's otherwise too close to tell if one is within that margin. Signs are counted likewise. A percentage is null where the mean size is within the margin. Agreement between methods doesn't show that they're right.", "quantities": [{"quantity": "the adsorption energy, in eV", "methods_and_checks": ["Plane-wave PAW DFT on slabs in the DFT code, with no zero-point terms. A learned potential proposed the structures, r²SCAN+rVV10 converged them, and any other method is a single point on those. This sort of step hasn't been checked against measurements. Where 17 of our saddles' energies from the gas were set against experiments, mostly for small molecules on silicon and metals, r²SCAN+rVV10 was off by 0.38 eV on average (70% of their mean size), and too low in 16. On the same structures the error was 0.30 eV (55%) in rev-vdW-DF2, 0.28 eV (51%) in RPBE. RPBE has no dispersion term, so can put a state that dispersion binds, as it does a large adsorbed molecule, far too high. The methods' agreement is therefore also counted without it."], "members": [{"member": "the crystal's own", "r²SCAN+rVV10": -3.84, "HSE06-D3(BJ)": -3.89, "rev-vdW-DF2": -3.37, "RPBE": -2.85}, {"member": "with its top layer of As", "note": "Its own record lists a doubt. It opens a bond of the surface's as it binds.", "r²SCAN+rVV10": -1.63, "HSE06-D3(BJ)": -1.95, "rev-vdW-DF2": -1.47, "RPBE": -0.75, "ωB97M-V": -1.31}, {"member": "with its top layer of Ge", "r²SCAN+rVV10": -2.55, "HSE06-D3(BJ)": -2.61, "rev-vdW-DF2": -2.05, "RPBE": -1.45}], "agreement": {"margin": 0.03, "all methods but RPBE": {"on_each_member's_sign": {"agree": 3, "disagree": 0}, "on_each_pair's_order": {"agree": 3, "disagree": 0}}, "all methods": {"on_each_member's_sign": {"agree": 3, "disagree": 0}, "on_each_pair's_order": {"agree": 3, "disagree": 0}}, "HSE06-D3(BJ) against r²SCAN+rVV10": {"on_each_member's_sign": {"agree": 3, "disagree": 0}, "on_each_pair's_order": {"agree": 3, "disagree": 0}, "mean_difference": -0.143, "mean_absolute_difference_as_percent_of_the_mean_size": 5.4, "mean_absolute_difference_in_changes_between_members_as_percent_of_their_mean_size": 12.2}, "rev-vdW-DF2 against r²SCAN+rVV10": {"on_each_member's_sign": {"agree": 3, "disagree": 0}, "on_each_pair's_order": {"agree": 3, "disagree": 0}, "mean_difference": 0.377, "mean_absolute_difference_as_percent_of_the_mean_size": 14.1, "mean_absolute_difference_in_changes_between_members_as_percent_of_their_mean_size": 15.4}, "RPBE against r²SCAN+rVV10": {"on_each_member's_sign": {"agree": 3, "disagree": 0}, "on_each_pair's_order": {"agree": 3, "disagree": 0}, "mean_difference": 0.99, "mean_absolute_difference_as_percent_of_the_mean_size": 37.0, "mean_absolute_difference_in_changes_between_members_as_percent_of_their_mean_size": 10.0}}}]}